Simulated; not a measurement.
{"formula": "Rb2Pb3Cl8", "space_group": "C2/m", "property": "orbital make-up of the electronic states", "method": {"name": "r²SCAN+rVV10, with Löwdin's projections of the states", "program": "our DFT code", "known_error": "In our tests on 61 crystals, our DFT code and VASP agreed within 0.05 eV on a centre and 1 point on a share nine times in ten, but another choice of orbitals often changes a share by 10 to 60% of itself, and typically moves a centre by 0.1 eV, or by 0.3 for an early metal's d and 0.7 for a metal's p."}, "notes": ["Our DFT code projects the states on free atoms' orbitals, made orthogonal by Löwdin's method, and our own script averages over energy, so counts and shares are approximate.", "A shell's centre is the mean energy of the middle 80% of its filled states, over all its element's atoms, and its marks are the means around their 10% and 90% points. Its count includes its share of the bonds, so a formally empty shell has one too.", "Energies are from the valence-band top, and states are counted down to −17 eV. A shell may have gaps between its marks, so its centre is a mean and needn't be a level. Weight in a distant band can pull a mark far out, and the centre too.", "The shares of the highest filled and the lowest empty state are means over any states that are degenerate with them. Those within 0.3 eV can differ, since a flatter band nearby can outweigh that state.", "The rest of the states lies in shells that aren't named, such as most elements' outer s, or in no orbital, as between the atoms. Most metals' empty p shells aren't projected on, so their neighbours' counts and shares take in part of that weight.", "These states are calculated without spin–orbit coupling, which would split Pb 6p and Rb 4p.", "The remaining notes are on the crystal's structure and ground state.", "Without spin–orbit coupling, the gap in r²SCAN+rVV10 of a halide of Tl or Pb is typically about 10% too narrow.", "With spin–orbit coupling a gap in r²SCAN+rVV10 is usually too narrow, so it needn't be nearer the real one than the gap without."], "values": {"filled_shells": {"Rb 4p": {"electrons_per_atom": 6.0, "centre_eV": -8.9, "lower_mark_eV": -8.9, "upper_mark_eV": -8.9}, "Pb 6s": {"electrons_per_atom": 2.0, "centre_eV": -5.67, "lower_mark_eV": -7.3, "upper_mark_eV": -0.1}, "Pb 6p": {"electrons_per_atom": 1.2, "centre_eV": null, "lower_mark_eV": null, "upper_mark_eV": -1.9}, "Cl 3p": {"electrons_per_atom": 5.6, "centre_eV": -1.58, "lower_mark_eV": -2.9, "upper_mark_eV": -0.6}}, "shares_within_0.3_eV_of_the_valence_band_top_percent": {"Cl 3p": 78, "Pb 6s": 20, "the rest": 1}, "shares_within_0.3_eV_of_the_conduction_band_bottom_percent": {"Pb 6p": 76, "Cl 3p": 6, "the rest": 17}, "shares_of_the_highest_filled_state_percent": {"Cl 3p": 78, "Pb 6s": 21, "the rest": 1}, "shares_of_the_lowest_empty_state_percent": {"Pb 6p": 74, "Cl 3p": 4, "the rest": 22}}, "structure": {"cell": {"a": 15.668, "b": 8.597, "c": 7.344, "beta": 109.2}, "sites": [["Rb", "4i", 0.2691, 0, 0.8354], ["Pb", "2a", 0, 0, 0], ["Pb", "4h", 0, 0.2599, 0.5], ["Cl", "4i", 0.1083, 0, 0.4079], ["Cl", "4i", 0.3852, 0, 0.5422], ["Cl", "8j", 0.1107, 0.2287, 0.8985]], "relaxed_in": "r²SCAN+rVV10", "starting_structure": "a calculated one from the Alexandria database"}, "ground_state": {"method": "r²SCAN+rVV10", "program": "our DFT code", "energy_above_hull_meV_per_atom": 73, "magnetic_order": "none"}, "notes_on_the_results": {"notes": ["Part of Pb 6p lies far down, among the s bands, which pull its lower mark down to −13.9 eV, and can pull its centre too, which comes out at −4.10 eV, so neither is given as a value.", "The highest energy at which Rb 4p holds most of the states is −8.84 eV, and the next band begins 2.05 eV above that."]}, "run_times": {"this_property": ["Our DFT code, r²SCAN+rVV10 single point with density of states (13 atoms, 4×4×4 k-mesh, 8×8×8 k-mesh for the density of states): 78 s on 16 vCPUs (Intel Xeon)."]}}